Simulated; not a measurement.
{"guest": "N", "face": "Mo(110)", "about": "N on the face and between the atoms under it. That bears on whether it gathers at the face of a growing film of Mo, or is buried in it. The face was cut from the crystal with a = 3.15 Å.", "coverage": "3 N atoms in the cell, or 5.3 on each nm². One goes under the face while the others stay on their sites.", "method": "Plane-wave PAW DFT in VASP 6.6.1, with its usual datasets at 450 eV. rev-vdW-DF2 made the structures, from the proposals of the learned potential PET-MAD. RPBE, BEEF-vdW and r²SCAN+rVV10 are single points on those, with all lengths scaled to each one's own lattice. The face is an ideal one, in a small cell with no other defect, and energies are electronic unless they say otherwise. The slab is Mo48, 11.1 Å thick with its lowest 16 atoms held, in a cell of 0.56 nm² by 24.6 Å. Its k-mesh is 3×3 for structures and 5×5 for energies, which are extrapolated from a Gaussian smearing of 0.2 eV, and have a dipole correction. The slab's runs have no spin, and each state was tested for a magnet from one start in rev-vdW-DF2. Against rev-vdW-DF2's, lengths are +0.9% in RPBE, +0.6% in BEEF-vdW, +0.0% in r²SCAN+rVV10. A depth is measured from the surface that a ball of radius 4 Å traces as it rolls over the film's nuclei. An atom is on the face where that is negative, shallow down to 2.15 Å, and deep from there to 4.3 Å.", "search": "PET-MAD relaxed 64 layers on the lone atom's sites, and DFT 3 of them. The layer is the lowest whose atoms all stay apart and on the face. The atom that goes under is PET-MAD's most weakly bound, among those whose removal moves no other by over 0.9 Å, if there are any. PET-MAD relaxed 359 starts of that atom, on the face and under it, and found 45 minima that leave the other atoms on their sites. DFT relaxed the lowest few of each zone, and also started in up to three shallow holes where PET-MAD has no minimum. A zone's state is the lowest that ended there. Any structure in which whole planes of the film had slid was set aside, even if lower, since these values are for the unfaulted film. PET-MAD then tried 96 bands between near minima, and 48 pushes of the atom. A top is the highest saddle that DFT converged on the lowest route that was found between two states, and was followed down on both sides. A route may begin at any site on the face whose depth is less than −0.8 Å, since moves along the face are taken to be easier. A lower state or route may exist, and a hop this near the face needn't have the bulk's barrier. Last, as a test, each buried state with a film atom over 0.6 Å off its clean site was shaken at random, by about 0.08 Å an atom, and relaxed again. One such shake can miss an unstable state.", "known_errors": ["Our check against measurements, mostly quoted ones, had only lone atoms in pure metals, with no halogen and only two on a lattice site. It added the interstitials' zero-point energies. For the deepest H's energy against the enthalpy of solution in the bulk, in 14 cases (H), rev-vdW-DF2 was off by a mean 0.11 eV (24% of their mean size), and by 21% in the changes between them, which met our mark. The first figure is 42% in RPBE, 52% in BEEF-vdW and 23% in r²SCAN+rVV10. For the face's state against the deepest, beside the enthalpy of segregation, in 15 cases (C, S, Si and H), rev-vdW-DF2 was off by a mean 0.29 eV (23% of their mean size), and by 56% in the changes between them, which missed our mark. The first figure is 25% in RPBE, 25% in BEEF-vdW and 30% in r²SCAN+rVV10. Those on a lattice site were off by 0.70 eV (50%) and 0.75 eV (79%), against measurements that we had marked beforehand as weak.", "For the barriers against measured ones, most of which are of diffusion in the bulk and were set beside the inner hop's, in 15 cases (C, H, N and O), rev-vdW-DF2 was off by a mean 0.24 eV (18% of their mean size), and by 34% in the changes between them, which missed our mark. The first figure is 17% in RPBE, 19% in BEEF-vdW and 19% in r²SCAN+rVV10.", "In random samples, the differences between a case's states and tops moved by a mean 0.01 eV (1% of their mean size) and at most 0.10 eV, in 174 cases, with two more k-points each way in rev-vdW-DF2. Lone atoms' formation energies then moved by a mean 0.01 eV (1% of their mean size) and at most 0.14 eV, in 171 cases. The Bader charges' grid wasn't tested.", "Our DFT code, a second code with its own datasets, differed on the energies between states and tops by a mean 0.02 eV (1% of their mean size) and at most 0.14 eV, in 122 cases, and in r²SCAN+rVV10 by a mean 0.02 eV (1% of their mean size) and at most 0.15 eV, in 122 cases. It didn't repeat the formation energies.", "On lattice sites, a larger slab moved those differences in rev-vdW-DF2 by a mean 0.11 eV (13% of their mean size) and at most 0.53 eV, in 18 cases, and the formation energies by a mean 0.09 eV (5% of their mean size) and at most 0.59 eV, in 20 cases.", "Between the atoms, a larger slab moved those differences in rev-vdW-DF2 by a mean 0.08 eV (4% of their mean size) and at most 0.37 eV, in 9 cases, and the formation energies by a mean 0.05 eV (4% of their mean size) and at most 0.20 eV, in 9 cases.", "With three times the starts, on the same potential, 1 of 119 states and 1 of 15 tops were new or over 0.05 eV lower."], "states": {"on the face": {"mean_formation_energy_eV": {"from": "NH3 less 3/2 H2, in the gas", "rev-vdW-DF2": -1.04, "RPBE": -0.66, "BEEF-vdW": -0.88, "r²SCAN+rVV10": -1.02, "range": "0.38 eV, 42% of their mean size", "signs": "agree"}, "in_rev-vdW-DF2": {"depth_Å": -1.42, "height_over_the_clean_face's_outermost_atoms_Å": 1.22, "nearest_neighbours_Å": {"Mo": [1.93, 1.98, 2.02]}, "nearest_other_guest_Å": 3.38, "bader_charge_e": -1.17, "largest_move_of_a_film_atom_Å": 0.36, "strain_energy_of_the_film_without_its_guests_on_the_structures_mesh_eV": 1.17, "wavenumbers_cm-1": "339 487 574", "it_and_its_neighbours_Å": "N 0.00 0.00 1.22; Mo -0.78 1.46 0.23; Mo 1.65 -0.25 0.16; Mo -0.72 -1.43 -0.02; N 3.19 -1.29 0.90; N -1.57 2.99 1.14"}}, "shallow": {"energy_over_that_on_the_face_eV": {"rev-vdW-DF2": 1.31, "RPBE": 1.55, "BEEF-vdW": 1.5, "r²SCAN+rVV10": 1.45, "range": "0.24 eV, 17% of their mean size", "signs": "agree"}, "in_rev-vdW-DF2": {"depth_Å": 0.72, "height_over_the_clean_face's_outermost_atoms_Å": -0.84, "nearest_neighbours_Å": {"Mo": [1.97, 2.04, 2.07, 2.09, 2.1, 2.3]}, "nearest_other_guest_Å": 3.57, "bader_charge_e": -1.43, "largest_move_of_a_film_atom_Å": 0.69, "strain_energy_of_the_film_without_its_guests_on_the_structures_mesh_eV": 2.11, "wavenumbers_cm-1": "425 544 693", "it_and_its_neighbours_Å": "N 0.00 0.00 -0.84; Mo 0.57 1.31 0.51; Mo -0.93 -1.04 -2.33; Mo 0.55 -1.78 0.07; Mo 1.73 0.00 -2.01; Mo -1.90 -0.08 0.05; Mo -0.82 1.79 -2.04; N -3.32 0.95 0.99; N 2.12 -2.06 1.17"}}, "deep": {"energy_over_that_on_the_face_eV": {"rev-vdW-DF2": 1.53, "RPBE": 1.78, "BEEF-vdW": 1.74, "r²SCAN+rVV10": 1.71, "range": "0.25 eV, 15% of their mean size", "signs": "agree"}, "in_rev-vdW-DF2": {"depth_Å": 3.08, "height_over_the_clean_face's_outermost_atoms_Å": -3.19, "nearest_neighbours_Å": {"Mo": [1.98, 1.98, 2.14, 2.15, 2.15, 2.19]}, "nearest_other_guest_Å": 4.67, "bader_charge_e": -1.44, "largest_move_of_a_film_atom_Å": 0.68, "strain_energy_of_the_film_without_its_guests_on_the_structures_mesh_eV": 2.5, "wavenumbers_cm-1": "410 454 759", "it_and_its_neighbours_Å": "N 0.00 0.00 -3.19; Mo -0.81 -1.19 -4.56; Mo 0.72 1.06 -1.68; Mo -0.66 1.69 -4.31; Mo 0.59 -1.80 -2.17; Mo 1.83 -0.07 -4.32; Mo -1.90 -0.08 -2.12; N 0.76 3.72 1.05; N -1.45 0.58 1.21"}}}, "barriers": {"rates": "By transition-state theory for one atom, at kT/h over the highest in free energy of the top and the two states, with no tunnelling or count of equivalent paths. Only that atom vibrates, harmonically and as in rev-vdW-DF2, with modes under 50 cm⁻¹ raised to that. At a top it has the two modes across its own motion.", "°C": [200, 300, 400], "from the face to the shallow state": {"route": "PET-MAD's route has 6 saddles, of which DFT tried the highest 4. DFT tried the tops of 3 routes.", "inward": {"barrier_eV": {"rev-vdW-DF2": 2.1, "RPBE": 2.33, "BEEF-vdW": 2.27, "r²SCAN+rVV10": 2.31, "range": "0.23 eV, 10% of their mean size"}, "rev-vdW-DF2_zero_point_change_to_the_top_eV": -0.02, "rev-vdW-DF2_prefactor_at_300_°C_per_s": "7.0e+12", "log10_rate_constant_per_s": {"rev-vdW-DF2": [-9.3, -5.4, -2.7], "RPBE": [-11.8, -7.5, -4.5], "BEEF-vdW": [-11.2, -7.0, -4.0], "r²SCAN+rVV10": [-11.6, -7.3, -4.3], "range": [2.5, 2.1, 1.8]}}, "outward": {"barrier_eV": {"rev-vdW-DF2": 0.79, "RPBE": 0.78, "BEEF-vdW": 0.78, "r²SCAN+rVV10": 0.86, "range": "0.08 eV, 10% of their mean size"}, "rev-vdW-DF2_zero_point_change_to_the_top_eV": -0.04, "rev-vdW-DF2_prefactor_at_300_°C_per_s": "9.1e+12", "log10_rate_constant_per_s": {"rev-vdW-DF2": [4.9, 6.3, 7.4], "RPBE": [5.0, 6.4, 7.4], "BEEF-vdW": [5.0, 6.4, 7.4], "r²SCAN+rVV10": [4.1, 5.7, 6.8], "range": [0.9, 0.7, 0.6]}}, "top_in_rev-vdW-DF2": {"depth_Å": 0.77, "height_over_the_clean_face's_outermost_atoms_Å": -0.78, "nearest_neighbours_Å": {"Mo": [1.92, 2.03, 2.07, 2.09]}, "nearest_other_guest_Å": 3.08, "bader_charge_e": -1.34, "largest_move_of_a_film_atom_Å": 0.72, "strain_energy_of_the_film_without_its_guests_on_the_structures_mesh_eV": 2.39, "wavenumbers_cm-1": "417 670", "it_and_its_neighbours_Å": "N 0.00 0.00 -0.78; Mo -1.31 -0.41 0.57; Mo 0.33 -1.36 -2.25; Mo 0.46 1.49 -2.14; Mo 1.80 0.60 0.10; N 2.83 -3.04 0.89; N -1.83 1.25 1.36"}, "minima_on_its_two_sides_in_rev-vdW-DF2": {"outer": {"is": "shallow", "depth_Å": 0.71, "eV_against_the_top_on_the_structures_mesh": -0.46}, "inner": {"is": "shallow", "depth_Å": 0.72, "eV_against_the_top_on_the_structures_mesh": -0.79}}}, "from the shallow state to the deep state": {"route": "PET-MAD's route has 5 saddles, of which DFT tried the highest 4. DFT tried the tops of 2 routes.", "inward": {"barrier_eV": {"rev-vdW-DF2": 1.51, "RPBE": 1.45, "BEEF-vdW": 1.48, "r²SCAN+rVV10": 1.66, "range": "0.21 eV, 14% of their mean size"}, "rev-vdW-DF2_zero_point_change_to_the_top_eV": -0.02, "rev-vdW-DF2_prefactor_at_300_°C_per_s": "7.5e+12", "log10_rate_constant_per_s": {"rev-vdW-DF2": [-3.0, -0.2, 1.8], "RPBE": [-2.3, 0.4, 2.2], "BEEF-vdW": [-2.6, 0.1, 2.0], "r²SCAN+rVV10": [-4.6, -1.5, 0.6], "range": [2.3, 1.9, 1.6]}}, "outward": {"barrier_eV": {"rev-vdW-DF2": 1.29, "RPBE": 1.22, "BEEF-vdW": 1.23, "r²SCAN+rVV10": 1.41, "range": "0.19 eV, 15% of their mean size"}, "rev-vdW-DF2_zero_point_change_to_the_top_eV": -0.02, "rev-vdW-DF2_prefactor_at_300_°C_per_s": "7.0e+12", "log10_rate_constant_per_s": {"rev-vdW-DF2": [-0.7, 1.7, 3.4], "RPBE": [0.1, 2.3, 3.9], "BEEF-vdW": [-0.1, 2.2, 3.8], "r²SCAN+rVV10": [-1.9, 0.7, 2.5], "range": [2.0, 1.6, 1.4]}}, "top_in_rev-vdW-DF2": {"depth_Å": 2.52, "height_over_the_clean_face's_outermost_atoms_Å": -2.59, "nearest_neighbours_Å": {"Mo": [1.94, 1.95, 1.96, 1.99]}, "nearest_other_guest_Å": 3.94, "bader_charge_e": -1.34, "largest_move_of_a_film_atom_Å": 0.42, "strain_energy_of_the_film_without_its_guests_on_the_structures_mesh_eV": 2.24, "wavenumbers_cm-1": "586 699", "it_and_its_neighbours_Å": "N 0.00 0.00 -2.59; Mo 1.16 -1.46 -2.07; Mo -1.78 0.64 -2.14; Mo -0.34 -0.46 -4.47; Mo 1.09 1.51 -1.89; N 3.09 1.76 1.22; N 0.95 -1.31 1.01"}, "minima_on_its_two_sides_in_rev-vdW-DF2": {"outer": {"is": "shallow", "depth_Å": 1.95, "eV_against_the_top_on_the_structures_mesh": -0.75}, "inner": {"is": "deep", "depth_Å": 3.1, "eV_against_the_top_on_the_structures_mesh": -1.19}}}}, "run_times": ["rev-vdW-DF2 single points on a crystal at several volumes in VASP (1 atoms): 353 s on 16 vCPUs (AMD EPYC).", "RPBE single points on a crystal at several volumes in VASP (1 atoms): 25 s on 16 vCPUs (AMD EPYC).", "BEEF-vdW single points on a crystal at several volumes in VASP (1 atoms): 420 s on 16 vCPUs (AMD EPYC).", "r²SCAN+rVV10 single points on a crystal at several volumes in VASP (1 atoms): 94 s on 16 vCPUs (AMD EPYC).", "a search with the learned potential PET-MAD, 9 runs (48 to 51 atoms): 17 to 2,283 s each on 16 vCPUs (AMD EPYC, Intel Xeon).", "rev-vdW-DF2 relaxation of a slab in VASP, with the learned potential PET-MAD choosing the steps, 24 runs (48 to 51 atoms): 504 to 3,493 s each on 16 vCPUs (AMD EPYC, Intel Xeon).", "rev-vdW-DF2 single point on a slab in VASP, with Bader's charges by critic2, 8 runs (48 to 51 atoms): 882 to 1,843 s each on 16 vCPUs (AMD EPYC, Intel Xeon).", "RPBE, BEEF-vdW and r²SCAN+rVV10 single points on a slab in VASP, 6 runs (48 to 51 atoms): 3,512 to 4,903 s each on 16 vCPUs (AMD EPYC, Intel Xeon).", "rev-vdW-DF2 test for spin in VASP (48 atoms): 1,898 s on 16 vCPUs (AMD EPYC).", "rev-vdW-DF2 test for spin, force constants of a guest, and single point without it in VASP, 5 runs (51 atoms): 2,253 to 4,440 s each on 16 vCPUs (AMD EPYC, Intel Xeon).", "rev-vdW-DF2 search for a saddle in VASP, with the learned potential PET-MAD choosing the steps, 11 runs (51 atoms): 1,110 to 3,023 s each on 16 vCPUs (AMD EPYC, Intel Xeon).", "rev-vdW-DF2 relaxations from a saddle's two sides in VASP, with the learned potential PET-MAD choosing the steps, 2 runs (51 atoms): 2,384 to 5,181 s each on 16 vCPUs (AMD EPYC).", "rev-vdW-DF2 relaxation of a molecule, and its single points in four functionals, in VASP, 2 runs (2 to 4 atoms): 132 to 197 s each on 16 vCPUs (AMD EPYC, Intel Xeon)."]}